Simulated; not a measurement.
{"formula": "C9H19O5P", "space_group": "P-1", "property": "spin–orbit splittings at the band edges", "method": {"name": "r²SCAN with spin–orbit coupling", "program": "dft", "known_error": "In our tests on 11 semiconductors with no atom heavier than tellurium, r²SCAN's split-off energies were typically 5% under the measured ones (in Carrier and Wei, arXiv:cond-mat/0403409), while its gaps are usually too narrow, and its spin splittings have had only one test against measurement (Sakano et al., arXiv:1205.3005)."}, "notes": ["The bands, and so the gap, were made self-consistent with spin–orbit coupling, with no atom moved.", "The crystal has an inversion, which with time reversal keeps every level twofold, so no band's spins are split.", "Coordinates of k are in the reciprocal axes of the conventional cell.", "The remaining notes are on the crystal's structure and ground state.", "In a crystal of molecules, the gap in r²SCAN+rVV10 was typically 35 to 45% narrower than by G₀W₀ in our tests."], "structure": {"cell": {"a": 6.324, "b": 8.035, "c": 11.1, "alpha": 69.11, "beta": 76.87, "gamma": 82.61}, "sites": [["C", "2i", 0.0224, 0.4053, 0.3334], ["C", "2i", 0.0345, 0.222, 0.438], ["C", "2i", 0.2302, 0.4422, 0.2284], ["C", "2i", 0.2259, 0.2034, 0.5047], ["C", "2i", 0.4278, 0.9154, 0.2108], ["C", "2i", 0.4362, 0.4081, 0.2888], ["C", "2i", 0.4373, 0.232, 0.4032], ["C", "2i", 0.4588, 0.7362, 0.1911], ["C", "2i", 0.4566, 0.5762, 0.3195], ["H", "2i", -0.0068, 0.5081, 0.3794], ["H", "2i", 0.0419, 0.1926, 0.16], ["H", "2i", 0.0273, 0.993, 0.8396], ["H", "2i", 0.0509, 0.1191, 0.3927], ["H", "2i", 0.1181, 0.7994, 0.4897], ["H", "2i", 0.1127, 0.5804, 0.7166], ["H", "2i", 0.2023, 0.3004, 0.556], ["H", "2i", 0.2091, 0.7818, 0.9163], ["H", "2i", 0.2326, 0.0722, 0.5804], ["H", "2i", 0.2234, 0.2516, 0.874], ["H", "2i", 0.2778, 0.9246, 0.2804], ["H", "2i", 0.3632, 0.3419, 0.0856], ["H", "2i", 0.3195, 0.595, 0.395], ["H", "2i", 0.395, 0.4301, 0.6439], ["H", "2i", 0.4227, 0.0238, 0.1179], ["H", "2i", 0.4243, 0.7752, 0.5508], ["H", "2i", 0.425, 0.5971, 0.7897], ["H", "2i", 0.4356, 0.0668, 0.7504], ["H", "2i", 0.4659, 0.123, 0.3631], ["P", "2i", 0.2345, 0.6853, 0.1299], ["O", "2i", 0.0255, 0.7899, 0.1586], ["O", "2i", 0.0825, 0.8771, 0.8295], ["O", "2i", 0.2302, 0.3339, 0.1514], ["O", "2i", 0.3152, 0.702, 0.9832], ["O", "2i", 0.3496, 0.2729, 0.9034]], "relaxed_in": "r²SCAN+rVV10", "starting_structure": "a measured one from the Crystallography Open Database"}, "values": {"r²SCAN_gap_without_the_coupling_eV": 5.47, "r²SCAN_gap_with_the_coupling_eV": 5.47, "valence_top_at": "zone-boundary point k = (0.5, 0.5, 0.5)", "conduction_bottom_at": "Γ", "valence_spin_splitting_meV": 0, "valence_spin_splitting_coefficient_α_eV_Å": 0, "conduction_spin_splitting_meV": 0, "conduction_spin_splitting_coefficient_α_eV_Å": 0}, "ground_state": {"method": "r²SCAN+rVV10", "program": "dft", "energy_above_hull_meV_per_atom": 111, "magnetic_order": "none"}, "notes_on_the_results": {"notes": ["Without the coupling, neither edge is a threefold level that lies clear of the other bands, so no split-off energy is given.", "The remaining notes are on the crystal's structure and ground state.", "Its volume ends 7% smaller than in the measured structure from which it began. The calculation leaves out thermal and zero-point expansion."]}, "run_times": {"this_property": ["r²SCAN single point, 2 runs (68 atoms): 9 s (24 k-points) and 19 s (90 k-points) on 16 vCPUs (AMD EPYC).", "r²SCAN single point with band energies, 3 runs (68 atoms, 24 k-points): from 11 s (bands at 15 k-points) to 28 s (bands at 29 k-points) on 16 vCPUs, summing to 66 s.", "r²SCAN+SOC single point with band energies (68 atoms, 24 k-points, with a search for the band edges over many further k-points): 28 s on 16 vCPUs (AMD EPYC).", "Together these used 33 vCPU-minutes."]}}